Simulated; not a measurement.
{"formula": "LaSe2", "space_group": "P2_1/c", "property": "point defect", "of": {"defect": "interstitial H"}, "method": {"name": "HSE06 supercell at one k-point, with the atoms held where r²SCAN+rVV10 left them after a search in PBEsol, and corrected for its size", "program": "VASP 6.6.1, with our DFT code for the band gap and the permittivities, and pydefect 0.10.1 for the correction", "known_error": "This sort of defect wasn't checked systematically, but donors' levels deeper than 0.1 eV were 0.3 eV from measured ones on average, and anion vacancies' 0.5 eV."}, "notes": ["Charges from +1 to −1 were calculated, in a supercell of 48 atoms whose images lie 12.0 Å apart. There, at one mean-value k-point, away from Γ, VASP relaxed 13 defect structures with PBEsol, and then, with r²SCAN+rVV10, the best at each charge that the defect held. A relaxation stops, often at its first step in the second functional, once it is predicted to gain under 4 meV more in the first or 8 meV in the second, and that gain is counted. One that runs out of steps may have up to 50 meV left. The size correction (after Kumagai and Oba) uses a static permittivity of 17 to 41 by axis.", "Only its likeliest places were calculated, so a lower one may have been missed. Only the nearest neighbours are listed, so longer bonds may be left out.", "A shallow level's depth isn't the hybrid's own, since the model takes its mass and permittivity from the study in r²SCAN."], "caution": "Some of these results are doubtful; see the notes after them.", "structure": {"cell": {"a": 8.585, "b": 4.262, "c": 8.516, "beta": 90.16}, "sites": [["La", "4e", 0.2236, 0.2211, 0.3727], ["Se", "4e", 0.1344, 0.7418, 0.1253], ["Se", "4e", 0.4978, 0.6762, 0.384]], "relaxed_in": "r²SCAN+rVV10", "starting_structure": "a calculated one from the Materials Project"}, "values": {"host_band_gap_eV": 0.68, "stable_charges": [1, 0], "transition_levels": [{"charges": "+1/0", "above_valence_band_eV": 0.68, "below_conduction_band_eV": 0.0, "kind": "shallow donor"}]}, "ground_state": {"method": "r²SCAN+rVV10", "program": "our DFT code", "energy_above_hull_meV_per_atom": 0, "magnetic_order": "none"}, "notes_on_the_results": {"notes": ["VASP then ran HSE06 on three of the defect's structures and on the perfect cell, with the atoms held. Those are the states that were stable in r²SCAN or might become so, and the hybrid hasn't tested any other charge. The valence-band top is the perfect cell's highest level, moved by r²SCAN's step from its k-point to the true top, and the gap of 0.7 eV is HSE06's by our DFT code.", "As the Fermi level rises through the gap, the defect's charge goes from +1 to 0. (+1/0) is shallow: no deeper state of its electron was found, and a hydrogen-like model with a calculated band mass of 0.41 free-electron masses binds it by under 0.01 eV. No negative state was found to be stable in the gap (though the crossing (+1/−1) lies only 0.04 eV inside the conduction band).", "Counting from the valence-band top, the study from r²SCAN+rVV10's energies, in the same gap, has (+1/−1) at 0.55 eV.", "At a charge of +1, it has 1 Se at 1.61 Å.", "Much of the conduction-band bottom lies on La, whose 4f levels r²SCAN+rVV10 misplaces, so the defect's levels are less sure than usual.", "The remaining notes are on the crystal's structure and ground state.", "In r²SCAN+rVV10, a gap as narrow as this crystal's is often half the real one, or less."]}, "run_times": {"this_property": ["Our DFT code, r²SCAN single point, 2 runs (12 atoms): 10 s (36 k-points) and 18 s (108 k-points) on 4 vCPUs (AMD EPYC).", "Our DFT code, r²SCAN single point with band energies (12 atoms, 72 k-points, bands at 147 k-points): 20 s on 16 vCPUs (AMD EPYC).", "Our DFT code, r²SCAN single point with band energies, 3 runs (12 atoms, 72 k-points): from 13 s (bands at 4 k-points) to 19 s (bands at 31 k-points) on 4 vCPUs (AMD EPYC), summing to 49 s.", "Our DFT code, HSE06 single point with band energies (12 atoms, 72 k-points, bands at 2 k-points): 6.6 min on 16 vCPUs (AMD EPYC).", "Our DFT code, r²SCAN DFPT Γ-point phonons, permittivity and Born charges with their ground state (12 atoms, 72 k-points, 270-point k-mesh for the density and further k-points of its own for the field's response): 4.4 min on 16 vCPUs (AMD EPYC).", "pydefect, finite-size charge corrections, 15 runs: 2 s each on 4 vCPUs, summing to 30 s.", "Its runs, timed or not, include those on the perfect crystal, and the semilocal search for the defect's structures."]}}